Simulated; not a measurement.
{"material": "amorphous SiO₂/largely crystalline HfO₂ with an oxide layer of Ba, at 10.9×10¹⁴ cations/cm²", "family": "thinner and thicker dipole layers between amorphous silica and largely crystalline hafnia", "design": {"dopant": "Ba", "codopant": null, "share": 50, "cations": 12}, "added_cations_1e14_per_cm2": {"Ba": 10.88}, "method": "Learned potentials made this structure. NEP89 quenched the two films, and PET-MAD relaxed them, and then, with every mass set to 25 u, melted the middle of the stack at 5000 K, held it at 3200 K for 4.5 ps, cooled it to 1400 K in 9 ps and then to 100 K, and relaxed it. r²SCAN at 500 eV (PAW, Γ point, dipole correction) then relaxed it for up to 12 steps, towards 0.12 eV/Å. Atoms tagged 0 stayed where the potentials put them, and those tagged 2 moved as one body. The undoped stacks' and crystalline oxides' values were calculated beforehand in the DFT code, with the same PAW files. A threshold shift is the vacuum step of a blank, which is the same stack with a layer of HfO₂, less this stack's. The blank's layer has as many cations as this one. What HSE06 adds to the blank is taken from a blank with eight. No cell was tested for whether bonds still join the silica to the hafnia.", "check_against_measurements": "At this dose the method failed its check. With La, Al and Y, mean shifts from the blank were 0.37 V off, where predicting no shift gives 0.29, though the three came out in the measured order. From the stack with no layer, which wasn't the check's zero, they were 0.20 V off. The measured values were interpolated or scaled from other doses, and the other elements and quantities are unchecked at this one. No measured shift was compared for Ba.", "limits": "There is no silicon channel, gate metal or fixed charge, and the layer was put at the interface by hand. The potentials have no explicit long-range electrostatics. PET-MAD's energies favour large dipoles more than r²SCAN's do, so it probably exaggerates differences between layers. The slab's free faces can set its gap. The melt's height is fixed by an assumed volume for each oxide, which the added thickness mostly repeats.", "note": "This is one small glass. Its step scatters from glass to glass by 0.6 to 1.2 V, depending on the layer, so only the mean of many is a prediction. A state's shares are as the DFT code divides it among the atoms, and another division would give other shares.", "zero_of_the_shifts": "The blank only adds HfO₂ to HfO₂, which should shift nothing, yet its vacuum step lies 0.41 ± 0.05 V from that of the stack with no layer, for an unknown cause. So the zero of these shifts is unsure by about that much, and those from the blank were mostly more negative than the measured ones.", "threshold_shift_of_all_cells_V": {"mean": -1.905, "standard_error": 0.092, "cells": 128, "mean_from_the_stack_with_no_layer": -1.495}, "r2SCAN": {"vacuum_step_hafnia_less_silica_eV": 1.306, "slab_gap_eV": 2.502, "highest_filled_state_shares": {"O": 0.96, "Si": 0.0, "Hf": 0.04, "Ba": 0.0}, "lowest_empty_state_shares": {"O": 0.6, "Si": 0.25, "Hf": 0.0, "Ba": 0.14}, "threshold_shift_V": -2.363, "largest_force_left_eV_per_angstrom": 0.096, "dopants": {"Ba": {"effective_coordination_number": 5.31, "oxygen_bond_angstrom": 2.67, "share_of_its_oxygens_on_Si": 0.42, "share_of_its_oxygens_on_Hf": 0.58}}, "Si_O_Si_bridges": 43, "oxygens_on_one_Si": 10, "O_O_bonds": 0}, "structure_from_the_learned_potentials": {"cell_angstrom": [10.5, 10.5, 31.0], "elements": "O Si O O Si O O O Si O O O Si Si O O Si O O Si Si Si O O O O O O O Si Si O O Si O Si Si O Si O O O O O O O Si O O Si O Si O Si O Si O O O Si O O O Si O O Si Si O O O O O O Hf O O Hf O Hf O Hf O O Hf O O O O O O Hf O O Hf Hf O O Hf O Hf O O O O O O Hf Hf Hf O Hf O Hf Hf O Hf O O O O Hf O O O Hf Hf O O Hf O O O Hf O O Hf O O O Hf O O O O Ba Ba O O Ba Ba Ba O Ba O O O O O Ba O Ba Ba Ba O Ba Ba O", "tags": "111010011110011110000000011011011100110100001000111110100110100100001011222122221211212122112121111122112111112221121122112212211222121112221221111111111111111111111111", "positions_angstrom": [[0.07, 10.241, 12.484], [7.794, 4.516, 15.273], [5.96, 6.162, 9.074], [5.727, 4.44, 7.221], [3.146, 8.636, 11.167], [9.86, 3.636, 5.822], [4.069, 10.345, 7.56], [3.805, 10.126, 11.429], [0.387, 4.894, 14.506], [7.019, 4.057, 9.707], [3.255, 0.618, 13.905], [3.89, 1.062, 5.218], [5.192, 7.603, 6.006], [5.632, 2.206, 10.792], [1.867, 3.917, 9.702], [3.208, 5.792, 9.008], [1.61, 5.536, 9.125], [2.062, 2.992, 5.57], [9.553, 6.292, 5.98], [6.739, 4.906, 8.379], [4.602, 10.347, 6.015], [10.162, 10.208, 6.448], [0.714, 2.523, 7.758], [4.682, 3.587, 5.134], [3.867, 2.398, 7.476], [8.076, 5.353, 16.625], [1.107, 3.727, 15.349], [0.279, 1.008, 5.65], [8.962, 2.369, 9.138], [8.461, 8.614, 9.316], [3.622, 2.554, 5.857], [9.505, 9.499, 10.229], [4.502, 3.385, 10.515], [3.585, 0.919, 12.394], [6.201, 0.14, 6.182], [4.479, 6.776, 8.849], [0.377, 10.089, 10.907], [0.471, 1.107, 10.194], [4.22, 1.172, 8.502], [3.004, 1.446, 9.52], [7.399, 4.626, 5.246], [4.439, 8.884, 5.308], [8.222, 4.952, 7.693], [5.248, 6.187, 5.211], [5.163, 1.528, 12.215], [1.017, 6.368, 7.687], [5.783, 4.693, 5.629], [9.318, 7.638, 8.315], [9.238, 6.576, 12.224], [10.248, 5.476, 11.682], [2.647, 2.186, 11.854], [2.885, 2.839, 10.368], [9.248, 4.483, 14.455], [8.778, 4.847, 6.146], [7.258, 2.301, 11.234], [7.301, 9.563, 6.685], [8.658, 9.953, 5.906], [0.712, 4.866, 12.846], [1.643, 9.083, 10.586], [10.303, 7.266, 7.071], [7.376, 2.983, 15.563], [10.142, 0.188, 8.002], [4.367, 7.405, 7.376], [8.29, 3.217, 10.309], [7.586, 9.566, 8.288], [0.325, 8.695, 6.417], [10.347, 1.604, 8.769], [0.586, 2.57, 6.142], [9.248, 4.186, 11.128], [6.732, 8.081, 6.283], [7.461, 8.071, 10.433], [4.144, 7.884, 10.042], [8.807, 9.46, 23.852], [5.308, 6.737, 24.051], [1.809, 8.211, 25.437], [6.821, 5.939, 22.185], [3.55, 1.815, 25.861], [0.055, 0.375, 24.331], [5.301, 4.208, 23.855], [0.055, 5.624, 24.338], [7.1, 0.58, 22.232], [5.31, 8.21, 25.442], [3.235, 0.546, 22.215], [0.593, 6.408, 15.067], [7.056, 0.373, 24.338], [2.944, 8.391, 21.48], [7.054, 1.813, 25.866], [7.401, 8.228, 21.226], [0.058, 9.506, 25.804], [1.806, 6.736, 24.049], [4.874, 7.024, 19.939], [9.078, 1.88, 21.7], [1.805, 1.487, 24.045], [2.041, 6.138, 19.875], [8.802, 2.96, 25.442], [1.464, 9.844, 21.279], [9.481, 8.508, 17.118], [5.567, 4.579, 19.673], [7.173, 10.022, 20.319], [0.19, 2.914, 21.32], [1.802, 2.959, 25.438], [7.061, 9.506, 25.814], [4.273, 2.904, 21.673], [8.835, 0.738, 20.024], [3.558, 7.067, 25.861], [6.911, 9.359, 18.502], [3.75, 5.939, 22.214], [3.765, 5.362, 18.932], [6.879, 10.0, 16.496], [5.152, 7.638, 21.746], [0.054, 1.812, 25.862], [3.556, 5.624, 24.336], [8.807, 6.737, 24.05], [10.02, 10.147, 18.013], [2.179, 2.599, 21.163], [8.805, 1.49, 24.049], [1.82, 6.688, 21.698], [0.251, 8.159, 21.64], [3.56, 9.509, 25.812], [0.059, 7.064, 25.865], [0.022, 0.428, 22.234], [9.064, 7.017, 21.64], [5.313, 9.457, 23.856], [5.306, 1.486, 24.052], [4.184, 4.277, 17.191], [8.809, 8.21, 25.439], [7.055, 5.622, 24.339], [0.067, 5.725, 22.277], [7.402, 3.099, 21.384], [3.555, 0.373, 24.335], [7.046, 4.255, 25.816], [1.812, 9.458, 23.851], [5.345, 0.715, 16.655], [5.302, 2.961, 25.44], [5.214, 9.535, 21.038], [0.765, 0.38, 16.691], [5.121, 1.048, 21.707], [8.796, 4.209, 23.858], [7.06, 7.063, 25.866], [1.802, 4.208, 23.855], [5.843, 4.249, 21.585], [0.048, 4.255, 25.812], [3.551, 4.258, 25.813], [3.346, 6.882, 17.62], [0.865, 9.366, 19.358], [4.406, 6.38, 15.486], [4.959, 2.491, 15.015], [7.766, 10.093, 14.619], [6.211, 8.129, 16.125], [9.625, 1.645, 15.025], [1.585, 9.078, 14.278], [8.599, 7.486, 14.908], [8.468, 0.73, 17.183], [3.846, 9.164, 18.73], [5.582, 1.286, 9.428], [2.074, 1.031, 20.025], [3.082, 7.867, 12.56], [9.146, 6.356, 19.872], [5.809, 1.119, 19.869], [6.998, 2.725, 18.328], [6.679, 5.263, 14.316], [6.802, 6.067, 11.75], [2.379, 2.326, 17.507], [7.096, 6.79, 18.506], [2.635, 3.686, 19.587], [7.638, 10.138, 12.15], [0.422, 6.52, 17.967], [0.62, 5.977, 10.342]]}, "structure_after_r2SCAN": {"cell_angstrom": [10.5, 10.5, 31.0], "elements": "O Si O O Si O O O Si O O O Si Si O O Si O O Si Si Si O O O O O O O Si Si O O Si O Si Si O Si O O O O O O O Si O O Si O Si O Si O Si O O O Si O O O Si O O Si Si O O O O O O Hf O O Hf O Hf O Hf O O Hf O O O O O O Hf O O Hf Hf O O Hf O Hf O O O O O O Hf Hf Hf O Hf O Hf Hf O Hf O O O O Hf O O O Hf Hf O O Hf O O O Hf O O Hf O O O Hf O O O O Ba Ba O O Ba Ba Ba O Ba O O O O O Ba O Ba Ba Ba O Ba Ba O", "tags": "111010011110011110000000011011011100110100001000111110100110100100001011222122221211212122112121111122112111112221121122112212211222121112221221111111111111111111111111", "positions_angstrom": [[0.339, 10.21, 12.489], [7.991, 4.479, 14.953], [5.959, 6.15, 9.058], [5.727, 4.44, 7.221], [3.122, 8.642, 11.124], [9.86, 3.636, 5.822], [4.069, 10.345, 7.56], [3.782, 10.139, 11.422], [0.508, 4.82, 14.181], [6.974, 3.977, 9.651], [3.258, 0.684, 13.886], [3.89, 1.062, 5.218], [5.192, 7.603, 6.006], [5.605, 2.286, 10.735], [1.854, 3.915, 9.62], [3.227, 5.78, 8.972], [1.632, 5.528, 9.061], [2.062, 2.992, 5.57], [9.553, 6.292, 5.98], [6.739, 4.906, 8.379], [4.602, 10.347, 6.015], [10.162, 10.208, 6.448], [0.714, 2.523, 7.758], [4.682, 3.587, 5.134], [3.867, 2.398, 7.476], [8.374, 5.312, 16.276], [1.186, 3.655, 15.039], [0.279, 1.008, 5.65], [8.916, 2.312, 9.066], [8.485, 8.623, 9.327], [3.622, 2.554, 5.857], [9.485, 9.499, 10.28], [4.458, 3.438, 10.445], [3.502, 0.956, 12.369], [6.201, 0.14, 6.182], [4.479, 6.776, 8.849], [0.404, 10.065, 10.909], [0.454, 1.107, 10.188], [4.22, 1.172, 8.502], [3.0, 1.444, 9.504], [7.399, 4.626, 5.246], [4.439, 8.884, 5.308], [8.222, 4.952, 7.693], [5.248, 6.187, 5.211], [5.073, 1.595, 12.115], [1.017, 6.368, 7.687], [5.783, 4.693, 5.629], [9.318, 7.638, 8.315], [9.294, 6.53, 12.041], [10.293, 5.43, 11.511], [2.577, 2.222, 11.808], [2.853, 2.854, 10.331], [9.371, 4.429, 14.034], [8.778, 4.847, 6.146], [7.229, 2.295, 11.214], [7.301, 9.563, 6.685], [8.658, 9.953, 5.906], [0.86, 4.78, 12.533], [1.661, 9.076, 10.449], [10.303, 7.266, 7.071], [7.564, 2.956, 15.222], [10.142, 0.188, 8.002], [4.367, 7.405, 7.376], [8.27, 3.155, 10.256], [7.586, 9.566, 8.288], [0.325, 8.695, 6.417], [10.347, 1.604, 8.769], [0.586, 2.57, 6.142], [9.263, 4.158, 10.968], [6.732, 8.081, 6.283], [7.436, 8.011, 10.347], [4.16, 7.916, 9.996], [8.854, 9.499, 23.212], [5.355, 6.776, 23.412], [1.856, 8.25, 24.798], [6.841, 5.979, 21.555], [3.597, 1.854, 25.221], [0.102, 0.414, 23.691], [5.348, 4.247, 23.215], [0.102, 5.663, 23.698], [7.148, 0.634, 21.599], [5.357, 8.25, 24.802], [3.346, 0.515, 21.62], [0.707, 6.333, 14.694], [7.103, 0.412, 23.699], [3.06, 8.441, 20.94], [7.101, 1.852, 25.226], [7.422, 8.296, 20.688], [0.105, 9.545, 25.165], [1.853, 6.776, 23.41], [4.917, 7.1, 19.342], [9.086, 1.952, 21.131], [1.852, 1.526, 23.406], [2.148, 6.339, 19.252], [8.849, 2.999, 24.802], [1.589, 9.959, 20.8], [9.987, 8.506, 16.453], [5.582, 4.631, 19.042], [7.224, 10.065, 19.724], [0.128, 3.026, 20.608], [1.849, 2.998, 24.799], [7.108, 9.546, 25.175], [4.237, 2.957, 21.006], [8.861, 0.826, 19.437], [3.605, 7.106, 25.221], [7.212, 9.324, 17.899], [3.8, 5.929, 21.573], [3.82, 5.481, 18.293], [6.961, 10.068, 15.981], [5.213, 7.719, 21.169], [0.102, 1.851, 25.222], [3.603, 5.663, 23.696], [8.854, 6.776, 23.411], [10.166, 10.124, 17.505], [2.151, 2.817, 20.494], [8.852, 1.529, 23.409], [1.892, 6.779, 21.098], [0.347, 8.273, 21.102], [3.607, 9.548, 25.173], [0.106, 7.104, 25.226], [0.078, 0.547, 21.611], [9.15, 7.17, 21.095], [5.36, 9.497, 23.216], [5.353, 1.525, 23.412], [4.267, 4.42, 16.564], [8.856, 8.25, 24.799], [7.102, 5.661, 23.7], [0.127, 5.809, 21.627], [7.333, 3.132, 20.789], [3.602, 0.412, 23.696], [7.093, 4.294, 25.176], [1.859, 9.497, 23.212], [5.448, 0.768, 16.171], [5.349, 3.0, 24.801], [5.279, 9.598, 20.392], [0.932, 0.405, 16.245], [5.165, 1.129, 21.053], [8.844, 4.249, 23.218], [7.107, 7.102, 25.227], [1.85, 4.247, 23.216], [5.798, 4.336, 20.978], [0.095, 4.294, 25.172], [3.598, 4.297, 25.173], [3.41, 7.009, 16.959], [1.022, 9.504, 18.875], [4.45, 6.503, 14.88], [5.12, 2.734, 14.728], [7.818, 10.168, 14.1], [6.353, 8.182, 15.49], [9.777, 1.567, 14.455], [1.644, 9.011, 14.479], [8.747, 7.531, 14.481], [8.631, 0.678, 16.602], [3.768, 9.2, 18.254], [5.59, 1.325, 9.391], [2.175, 1.194, 19.485], [3.132, 7.825, 12.48], [9.199, 6.558, 19.302], [5.877, 1.134, 19.205], [7.3, 2.754, 17.936], [6.808, 5.213, 14.068], [6.896, 5.977, 11.678], [2.574, 2.262, 16.944], [7.114, 6.786, 17.992], [2.575, 3.865, 18.894], [6.913, 10.002, 11.948], [0.414, 6.239, 17.443], [0.608, 6.002, 10.198]]}, "run_times": ["melt and quench of 2 cells with the learned potential PET-MAD, 64 runs (168 atoms): 2,013 to 5,289 s each on 4 vCPUs (AMD EPYC, Intel Xeon).", "r²SCAN relaxation, 127 runs (168 atoms): 137 to 1,746 s each on 16 vCPUs (AMD EPYC, Intel Xeon).", "HSE06 single point, 4 runs (168 atoms): 495 to 1,125 s each on 16 vCPUs (AMD EPYC, Intel Xeon).", "r²SCAN relaxation (168 atoms): 643 s on 16 vCPUs (AMD EPYC)."]}